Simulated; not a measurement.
{"formula": "Ca2CoNbO6", "space_group": "P2_1/m", "property": "magnetic ground state among collinear orders", "method": {"name": "r²SCAN+U (U = 2.3 eV on Co)", "program": "dft", "known_error": "On oxides and halides with a U in our tests, it told rightly whether a magnet has a net moment or is an antiferromagnet in 158 of 184, missed measured ordered moments by 0.3 μB on average, and gave an order to 10 of 11 that really have none. Its competing phases and elements may have used any of our builds. Put on one zero, their energies agreed within 0.13 meV per atom in nine of ten, but about one magnetic run in fifty ended in another state."}, "notes": ["The moments are spins alone, and a site's is that within a sphere whose radius is about 0.4 of its atom's shortest bond.", "A label such as O3 counts that element's sites, in the structure's order.", "In our tests on oxides, the gap in r²SCAN with a U missed measured ones by 0.5 eV on average, and was about as often too wide as too narrow."], "caution": "Some of these results are doubtful; see the notes after them.", "values": {"magnetic_order": "antiferromagnetic", "kind_of_order_is_decided_in_this_method": false, "net_moment_μB_per_formula_unit": 0.0, "site_moments_μB": {"Co": [2.97, -2.97], "O3": [0.06, -0.06], "O4": [0.07, -0.07]}, "list_of_orders": [{"order": "the ground state's order (spins opposed in all of the Co–Co pairs at 3.82 Å, all at 5.44 Å and none at 5.61 Å)", "energy_meV_per_magnetic_atom": -142}, {"order": "spins opposed in all of the Co–Co pairs at 3.82 Å, none at 5.44 Å and all at 5.61 Å", "energy_meV_per_magnetic_atom": -142}, {"order": "spins opposed in all of the Co–Co pairs at 3.82 Å, all at 5.44 Å and all at 5.61 Å", "energy_meV_per_magnetic_atom": -131}, {"order": "spins opposed in all of the Co–Co pairs at 3.82 Å, none at 5.44 Å and none at 5.61 Å", "energy_meV_per_magnetic_atom": -130}, {"order": "parallel spins", "energy_meV_per_magnetic_atom": 0}]}, "structure": {"cell": {"a": 5.434, "b": 7.622, "c": 5.605, "beta": 90.24}, "sites": [["Ca", "2e", 0.014, 0.25, 0.4367], ["Ca", "2e", 0.4875, 0.25, 0.9561], ["Co", "2a", 0, 0, 0], ["Nb", "2d", 0.5, 0, 0.5], ["O", "2e", 0.5975, 0.25, 0.531], ["O", "2e", 0.9186, 0.25, 0.0206], ["O", "4f", 0.2102, 0.0456, 0.6995], ["O", "4f", 0.3023, 0.0493, 0.2119]], "relaxed_in": "r²SCAN+U (U = 2.3 eV on Co)", "starting_structure": "a calculated one from the Open Quantum Materials Database"}, "ground_state": {"method": "r²SCAN+U", "program": "dft", "energy_above_hull_meV_per_atom": 39}, "notes_on_the_results": {"notes": ["By their coarse meshes of k-points, the list's energies can be several meV off.", "Spins are opposed in all of the Co–Co pairs at 3.81 Å and in all at 5.43 Å. The spins form alternating (120) layers, 3.1 Å apart. The pairs that O bridges at over 140° are Co–O–Co at 3.81 Å (153°), all opposed.", "This is the lowest state found from 13 collinear starts. The list's distances and energies, per Co, are from rougher runs with fewer k-points, on the structure relaxed from parallel spins. With the two compared states relaxed and with the full k-points, this state lies 146 meV per Co below parallel spins. The list leaves out further states, from −83 up.", "The electrons with a U may settle in several states, and this is the lowest that a search found in this cell."]}}